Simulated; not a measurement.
{"formula": "FeInF5", "space_group": "Immm", "property": "refractive index and optical absorption", "method": {"name": "r²SCAN+U by independent particles, moved to HSE06's gap, without excitons, local fields, phonons or spin–orbit coupling", "program": "dft", "known_error": "We have no test on magnets, and in our tests on 54 other crystals with direct gaps over 1.2 eV, it missed the refractive index measured below the gap by 3% on average."}, "notes": ["In a magnet one shift for all transitions is crude, and those within an ion's own shell, which colour many such crystals, are missing.", "Spin–orbit coupling, which is left out, may change the gap and this spectrum.", "The onsets share the error of HSE06's gap. In our tests on 44 magnetic insulators of 3d metals, HSE06 missed the measured gap, mostly an edge of absorption, by 0.7 eV on average, and was usually too wide.", "The remaining notes are on the crystal's structure and ground state.", "In our tests on five chlorides and bromides, the gap in r²SCAN with a U was up to 1.5 eV too narrow. We have tested no fluoride, whose gap may be several eV too narrow.", "r²SCAN+U can choose the wrong magnetic order, or give one to a crystal that really has none."], "structure": {"cell": {"a": 4.01, "b": 6.6, "c": 7.988}, "sites": [["Fe", "2a", 0, 0, 0], ["In", "2c", 0.5, 0.5, 0], ["F", "2d", 0.5, 0, 0.5], ["F", "4h", 0, 0.3127, 0.5], ["F", "4i", 0, 0, 0.2383]], "relaxed_in": "r²SCAN+U (U = 2.5 eV on Fe)", "starting_structure": "a calculated one from the Alexandria database"}, "values": {"refractive_index_at_long_wavelengths": 1.48, "electronic_permittivity": 2.18, "refractive_index_at_589_nm": 1.49, "birefringence_at_long_wavelengths": 0.008, "birefringence_at_589_nm": 0.009, "abbe_number": 56, "onset_of_direct_absorption_at_1_per_μm_eV": 5.74, "onset_above_band_gap_eV": 2.63, "onset_of_direct_absorption_at_10_per_μm_eV": 6.85, "direct_absorption_at_589_nm_per_μm": 0, "efficiency_of_an_ideal_solar_cell_0.5_μm_thick_by_direct_absorption_percent": 0.0}, "ground_state": {"method": "r²SCAN+U", "program": "dft", "energy_above_hull_meV_per_atom": 88, "magnetic_order": "antiferromagnetic"}, "notes_on_the_results": {"notes": ["Every transition is moved up by 0.64 eV, which makes the least direct gap 3.12 eV, as in HSE06. That is also its band gap.", "The transition across r²SCAN+U's least direct gap is forbidden or nearly so: its Kane energy 2|p|²/m is under 0.01 eV. No transition at that point up to 3.0 eV higher has a mean Kane energy of 1 eV.", "Direct absorption that is under 1 per μm, but can still matter in a thick piece, begins at the least direct gap of 3.12 eV.", "Some polarisation reaches 1 per μm at 5.60 eV, and at 6.03 eV all of them do, a spread of 0.43 eV. By axis, it is first reached at 5.81 eV along a, 6.03 eV along b and 5.60 eV along c.", "Up to 10 eV, the mean ε₂, smoothed by 0.1 eV, has peaks of 1.7 at 8.1 eV and 1.6 at 8.9 eV.", "Sunlight (AM1.5G) offers 1.3 mA/cm² above the band gap of 3.12 eV, of which a film 500 nm thick on a mirror, with no reflection at its front, absorbs 0.0. With only the radiative loss of a perfect absorber with that gap, a film's efficiency would be 0.0%."]}, "run_times": {"this_property": ["HSE06 single point with band energies (14 atoms, 45 k-points, bands at 5 k-points, spin-polarised): 30 s on 16 vCPUs (AMD EPYC).", "r²SCAN+U single point with independent-particle optics (14 atoms, 180 k-points, 119 bands, k·p interpolation between the k-points, spin-polarised): 53 s on 16 vCPUs (AMD EPYC).", "r²SCAN+U single point with independent-particle optics (14 atoms, 180 k-points, 1 k-point for the optics, 31 empty bands, spin-polarised): 29 s on 16 vCPUs (AMD EPYC).", "Together these used 30 vCPU-minutes."]}}